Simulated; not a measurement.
{"formula": "NpRu2RhB2", "space_group": "Cmmm", "property": "Bader charges", "method": {"name": "r²SCAN, with Bader's analysis of the density", "program": "our DFT code", "known_error": "In our tests on over 100 crystals, our DFT code's and VASP's mean charges of an element differed by 0.01 e in the median, and by about 0.3 e at most, in perchlorates, where our DFT code's match a calculation with all the electrons."}, "notes": ["A Bader charge is not an oxidation state: in a salt it's usually smaller, and in an alloy it also counts how the atoms share the space.", "Our own script averages the atoms' charges, and gives any maximum of the density on a bond between two like atoms of a non-metal or metalloid to those atoms.", "Electrons between the atoms, as in an electride, count as an atom's unless the density has a maximum there.", "The values leave out spin–orbit coupling.", "The remaining notes are on the crystal's structure and ground state.", "A partly filled 5f shell has several states in r²SCAN, and a calculation can end in one that is up to 0.1 eV per atom above the lowest, with another gap and another ranking of the magnetic orders. In our tests, r²SCAN's volumes for metals with moments on uranium, plutonium or americium ran from 6% too small to 15% too large.", "The ground state's moments on neptunium are the spins alone, without the orbital moments that spin–orbit coupling brings. The real moments on neptunium, and their order, may be quite different, and in many such metals they vanish.", "DFT can miss strong correlation in the 5f bands of neptunium, so the real states at the Fermi level may be quite different.", "r²SCAN can give a metal moments that are too large, or that the real one lacks, and can choose the wrong order."], "structure": {"cell": {"a": 5.613, "b": 9.433, "c": 2.963}, "sites": [["Np", "2a", 0, 0, 0], ["Ru", "4f", 0.25, 0.25, 0.5], ["Rh", "2c", 0.5, 0, 0.5], ["B", "4i", 0, 0.3279, 0]], "relaxed_in": "r²SCAN", "starting_structure": "a guess, made by putting other elements into another crystal's structure, and relaxing or resizing it with learned potentials"}, "values": {"mean_charges_e": {"Np": 1.31, "Ru": -0.25, "Rh": -0.38, "B": -0.21}, "mean_basin_volumes_Å3": {"Np": 18.5, "Ru": 14.8, "Rh": 15.1, "B": 7.6}}, "ground_state": {"method": "r²SCAN", "program": "our DFT code", "energy_above_hull_meV_per_atom": 0, "magnetic_order": "ferromagnetic"}, "run_times": {"this_property": ["Our DFT code, r²SCAN single point with Bader charges (6 atoms, 2,304 k-points, spin-polarised): 58 s on 16 vCPUs (Intel Xeon)."]}}